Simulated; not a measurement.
{"formula": "MgZn3S4", "space_group": "P-43m", "property": "Bader charges", "method": {"name": "r²SCAN, with Bader's analysis of the density", "program": "our DFT code", "known_error": "In our tests on over 100 crystals, our DFT code's and VASP's mean charges of an element differed by 0.01 e in the median, and by about 0.3 e at most, in perchlorates, where our DFT code's match a calculation with all the electrons."}, "notes": ["A Bader charge is not an oxidation state: in a salt it's usually smaller, and in an alloy it also counts how the atoms share the space.", "Our own script averages the atoms' charges, and gives any maximum of the density on a bond between two like atoms of a non-metal or metalloid to those atoms.", "The remaining notes are on the crystal's structure and ground state.", "The gap in r²SCAN is typically 20 to 30% too narrow, by our tests."], "values": {"mean_charges_e": {"Mg": 1.67, "Zn": 0.97, "S": -1.14}, "mean_basin_volumes_Å3": {"Mg": 6.2, "Zn": 13.3, "S": 29.1}}, "structure": {"cell": {"a": 5.458}, "sites": [["Mg", "1a", 0, 0, 0], ["Zn", "3c", 0, 0.5, 0.5], ["S", "4e", 0.2562, 0.2562, 0.2562]], "relaxed_in": "r²SCAN", "starting_structure": "a calculated one from the Materials Project"}, "ground_state": {"method": "r²SCAN", "program": "our DFT code", "energy_above_hull_meV_per_atom": 19, "magnetic_order": "none"}, "run_times": {"this_property": ["Our DFT code, r²SCAN single point with Bader charges (8 atoms, 256 k-points): 10 s on 4 vCPUs (Intel Xeon)."]}}